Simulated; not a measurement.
{"formula": "Ti2CrIr", "space_group": "P4/mmm", "property": "orbital make-up of the electronic states", "method": {"name": "r²SCAN, with Löwdin's projections of the states", "program": "our DFT code", "known_error": "In our tests on 61 crystals, our DFT code and VASP agreed within 0.05 eV on a centre and 1 point on a share nine times in ten, but another choice of orbitals often changes a share by 10 to 60% of itself, and typically moves a centre by 0.1 eV, or by 0.3 for an early metal's d and 0.7 for a metal's p."}, "notes": ["Our DFT code projects the states on free atoms' orbitals, made orthogonal by Löwdin's method, and our own script averages over energy, so counts and shares are approximate.", "A shell's centre is the mean energy of the middle 80% of its filled states, over all its element's atoms, and its marks are the means around their 10% and 90% points. Its count includes its share of the bonds, so a formally empty shell has one too.", "Energies are from the Fermi level, and states are counted down to −12 eV, or −17 for Ti 3d and Cr 3d. A shell may have gaps between its marks, so its centre is a mean and needn't be a level. Weight in a distant band can pull a mark far out, and the centre too.", "Densities of states are of both spins, and are converged to about 5%, except beside narrow peaks and in dips. Those at the Fermi level are averaged over about 0.1 eV, so beside a steep edge they take in its tail.", "The rest of the states lies in shells that aren't named, such as most elements' outer s, or in no orbital, as between the atoms. Most metals' empty p shells aren't projected on, so their neighbours' counts and shares take in part of that weight.", "These states are calculated without spin–orbit coupling, which would split Ir 5d.", "The remaining notes are on the crystal's structure and ground state.", "r²SCAN puts the magnetic metals Cr, Fe and Co too low in energy beside many of their compounds, so one that has been made can seem unstable, most of all where that element is among its competing phases.", "r²SCAN can give a metal moments that are too large, or that the real one lacks, and can choose the wrong order."], "caution": "The crystal's structure or ground state is in some doubt; see the notes after the results.", "structure": {"cell": {"a": 3.044, "c": 6.216}, "sites": [["Ti", "2g", 0, 0, 0.2422], ["Cr", "1c", 0.5, 0.5, 0], ["Ir", "1d", 0.5, 0.5, 0.5]], "relaxed_in": "r²SCAN", "starting_structure": "a calculated one from the Open Quantum Materials Database"}, "values": {"filled_shells": {"Ti 3d": {"electrons_per_atom": 2.9, "centre_eV": -2.1, "lower_mark_eV": -4.6, "upper_mark_eV": -0.5}, "Cr 3d": {"electrons_per_atom": 5.2, "centre_eV": -1.55, "lower_mark_eV": -3.1, "upper_mark_eV": -0.5}, "Ir 5d": {"electrons_per_atom": 8.0, "centre_eV": -3.69, "lower_mark_eV": -5.1, "upper_mark_eV": -1.9}}, "states_at_the_fermi_level_per_eV_per_atom": 0.46, "mean_states_per_eV_per_atom_in_ranges_from_the_fermi_level": {"−1.5 to 0 eV": 1.05, "−0.3 to 0 eV": 0.56, "0 to 0.3 eV": 0.37, "0 to 1.5 eV": 0.84}, "shares_at_the_fermi_level_percent": {"Ti 3d": 44, "Cr 3d": 33, "Ir 5d": 8, "the rest": 15}, "states_at_the_fermi_level_per_eV_per_atom_of_its_element": {"Ti 3d": 0.41, "Cr 3d": 0.61, "Ir 5d": 0.15}}, "ground_state": {"method": "r²SCAN", "program": "our DFT code", "energy_above_hull_meV_per_atom": 33, "magnetic_order": "ferromagnetic", "kind_of_order_is_decided_in_this_method": false}, "notes_on_the_results": {"notes": ["Within 1.5 eV of the Fermi level the density of states, per eV and atom and averaged over about 0.1 eV, is highest (1.65) at the upper end of that range. Within 1.5 eV of the Fermi level it is lowest (0.31) at +0.30 eV.", "The remaining notes are on the crystal's structure and ground state.", "Another structure of this formula, one from the Materials Project in space group Fm-3m, lies 26 meV per atom below the crystal.", "The magnetic order is undecided, since the lowest states are too close to rank with confidence."]}, "run_times": {"this_property": ["Our DFT code, r²SCAN single point with density of states (4 atoms, 864 k-points, 5,324-point k-mesh for the density of states, spin-polarised): 88 s on 4 vCPUs (Intel Xeon)."]}}